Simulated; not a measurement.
{"formula": "Rh2Zn11", "space_group": "I-43m", "property": "optical response and colour of a metal", "method": {"name": "r²SCAN", "program": "dft", "known_error": "In our tests on 21 metals, its reflectance near 633 nm missed the measured one by 4 percentage points in the median, but by 19 to 28 in copper, TiN and AuAl₂, and in an earlier test by 38 in VN."}, "notes": ["The spectrum is that of independent particles, without local fields or spin–orbit coupling. The free electrons' damping isn't calculated, but taken as 0.1 eV. The transitions between bands are smeared by 0.1 eV, and their lifetimes, which would smooth peaks and dips, are left out.", "A reflectance is a flat surface's at normal incidence, and the colour is that of its mirror reflection in daylight. They and ε are means over polarisations. The film is free-standing and has that mean ε, and the sunlight is AM1.5G. The sphere is far smaller than the wavelength, and a value for a range is a mean over photon energy.", "The lowest plasmon is taken as the first energy at which ε₁ rises through zero with an ε₂ under 2, or under 5 if that zero is sharp. The strongest peak of energy loss can lie far higher. Over 8 eV ε₁ often grazes zero, so the plasmon can be many eV wide, and another zero could have counted. Its energy hasn't been tested against measurement."], "structure": {"cell": {"a": 8.987}, "sites": [["Rh", "8c", 0.1725, 0.1725, 0.1725], ["Zn", "8c", 0.3934, 0.3934, 0.3934], ["Zn", "12e", 0.3557, 0, 0], ["Zn", "24g", 0.1906, 0.1906, 0.4583]], "relaxed_in": "r²SCAN", "starting_structure": "a calculated one from the Materials Project"}, "values": {"unscreened_plasma_energy_of_free_electrons_eV": 4.55, "lowest_plasmon_eV": 13.79, "interband_onset_eV": null, "reflectance_percent": {"450 nm": 57, "550 nm": 56, "633 nm": 59, "650 nm": 59}, "permittivity_at_633_nm": {"ε1": 0.76, "ε2": 28}, "interband_ε2": {"0.5 eV": 48, "0.75 eV": 21, "1 eV": 12, "1.25 eV": 13, "1.5 eV": 24, "2 eV": 26, "3 eV": 19, "5 eV": 9.0}, "colour_CIELAB": {"L*": 80, "a*": 0, "b*": 0, "C*": 0}, "sunlight_absorbed_by_an_opaque_piece_percent": 42, "daylight_through_a_10_nm_film_percent": 17, "absorption_of_a_small_sphere_in_water_um2_per_um3": {"400 to 700 nm": 11, "700 to 1350 nm": 5.3}, "mean_interband_ε2_from_800_to_2500_nm": 20}, "ground_state": {"method": "r²SCAN", "program": "dft", "energy_above_hull_meV_per_atom": 0, "magnetic_order": "none"}, "notes_on_the_results": {"notes": ["The mean ε₁ first rises through zero at 1.11 eV, but with an ε₂ of 14 that is too damped to count as a plasmon. The lowest zero that is sharp, or has little loss, is the plasmon at 13.79 eV.", "Up to 8 eV, the mean ε₂ of the transitions between bands has a local peak of 32 at 1.8 eV. It is already over 1 at 0.3 eV, the lowest energy that is looked at, so no onset is given. A clear window, in which it stays under 1 just above the plasmon, is looked for only where the plasmon lies under 5 eV.", "Between 0.5 and 5 eV, a small sphere of it in water absorbs with its most prominent peak at 1.09 eV, where its cross-section for each volume is 8.4 μm² per μm³ and ε is −1.4 + 14i. By 5 eV that cross-section has risen further, to 58. The sphere's plasmon needs ε₁ near −3.5 and a small ε₂."]}, "run_times": {"this_property": ["r²SCAN single point with independent-particle optics (26 atoms, 6×6×6 k-mesh, 132 empty bands): 88 min on 4 vCPUs (AMD EPYC)."]}}